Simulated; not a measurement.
{"formula": "Al2O3", "space_group": "C2/m", "property": "Raman spectrum", "method": {"name": "harmonic modes at Γ, from force constants, Born charges and Raman tensors by perturbation theory in r²SCAN, with Placzek's formula for a powder's areas at 532 nm and 300 K, off resonance", "program": "The DFT code, with our own scripts for the modes, their symmetries and their areas", "known_error": "In our tests on 40 insulators, half of 110 measured Raman lines were met within 1.4%, and nine in ten within 7%; the line of largest area was the one that is measured strongest in 8 of 10 crystals (whose spectra we took from memory), and no efficiency was set against a measured one."}, "notes": ["Strongest means of largest area. Widths aren't calculated, and a narrow line may stand taller.", "Only a few kinds of bond are examined in naming a mode's motion, so it may also stretch others.", "The remaining notes are on the crystal's structure and ground state.", "A real form can lie above another if it is made at high pressure or temperature. DFT can also misrank two forms, as r²SCAN puts rutile above anatase, and hcp Co above bcc.", "The gap in r²SCAN is typically 20 to 30% too narrow, by our tests."], "structure": {"cell": {"a": 11.809, "b": 2.91, "c": 5.62, "beta": 104.05}, "sites": [["Al", "4i", 0.0904, 0, 0.2957], ["Al", "4i", 0.342, 0, 0.1828], ["O", "4i", 0.1606, 0, 0.6089], ["O", "4i", 0.1735, 0, 0.067], ["O", "4i", 0.4952, 0, 0.7573]], "relaxed_in": "r²SCAN", "starting_structure": "a measured one from the Crystallography Open Database"}, "values": {"lines_allowed_by_symmetry": 15, "strongest_line_cm-1": 252, "strongest_line_percent_of_area": 27, "strongest_line_efficiency_1e-9_per_cm_per_sr": 8.7, "total_efficiency_1e-9_per_cm_per_sr": 32, "lines": [{"frequency_cm-1": 198, "symmetry": "Bg", "area_percent_of_strongest": 1, "kinetic_energy_and_motion": "Al 66%, O 34%"}, {"frequency_cm-1": 208, "symmetry": "Ag", "area_percent_of_strongest": 11, "kinetic_energy_and_motion": "Al 76%, O 24%"}, {"frequency_cm-1": 243, "symmetry": "Bg", "area_percent_of_strongest": 8, "kinetic_energy_and_motion": "Al 68%, O 32%"}, {"frequency_cm-1": 252, "symmetry": "Ag", "area_percent_of_strongest": 100, "kinetic_energy_and_motion": "O 82%, Al 18%"}, {"frequency_cm-1": 298, "symmetry": "Ag", "area_percent_of_strongest": 3, "kinetic_energy_and_motion": "Al 68%, O 32%"}, {"frequency_cm-1": 405, "symmetry": "Bg", "area_percent_of_strongest": 13, "kinetic_energy_and_motion": "O 95%"}, {"frequency_cm-1": 449, "symmetry": "Ag", "area_percent_of_strongest": 34, "kinetic_energy_and_motion": "O 72%, Al 28%"}, {"frequency_cm-1": 460, "symmetry": "Ag", "area_percent_of_strongest": 8, "kinetic_energy_and_motion": "O 67%, Al 33%; stretches Al–O"}, {"frequency_cm-1": 531, "symmetry": "Bg", "area_percent_of_strongest": 9, "kinetic_energy_and_motion": "O 73%, Al 27%; stretches Al–O"}, {"frequency_cm-1": 564, "symmetry": "Ag", "area_percent_of_strongest": 25, "kinetic_energy_and_motion": "O 54%, Al 46%"}, {"frequency_cm-1": 624, "symmetry": "Ag", "area_percent_of_strongest": 18, "kinetic_energy_and_motion": "Al 52%, O 48%"}, {"frequency_cm-1": 742, "symmetry": "Ag", "area_percent_of_strongest": 43, "kinetic_energy_and_motion": "O 75%, Al 25%; stretches Al–O"}, {"frequency_cm-1": 761, "symmetry": "Ag", "area_percent_of_strongest": 18, "kinetic_energy_and_motion": "O 64%, Al 36%; stretches Al–O"}, {"frequency_cm-1": 779, "symmetry": "Bg", "area_percent_of_strongest": 28, "kinetic_energy_and_motion": "O 67%, Al 33%; stretches Al–O"}, {"frequency_cm-1": 843, "symmetry": "Ag", "area_percent_of_strongest": 46, "kinetic_energy_and_motion": "O 82%, Al 18%; stretches Al–O"}], "optical_modes_by_where_symmetry_allows_them": {"Raman": "10Ag + 5Bg", "infrared": "4Au + 8Bu"}, "mean_electronic_permittivity": 2.97}, "measured": ["Measured on Al2O3 (R-3c): electronic permittivity 3.1 (single crystal, 300 K).", "Measured on Al2O3 (phase not stated): electronic permittivity 3.1 (from n squared).", "Measured on Al2O3 (phase not stated): electronic permittivity 3.1 (square of refractive index)."], "ground_state": {"method": "r²SCAN", "program": "dft", "energy_above_hull_meV_per_atom": 21, "magnetic_order": "none"}, "notes_on_the_results": {"notes": ["In the vibration at 252 cm⁻¹, with the largest move of an atom taken as 0.1 Å, the first-order changes of length include −0.02 to +0.03 Å for Al–O (1.75 to 2.00 Å long, and changing most at 1.94).", "A separate calculation of its harmonic spectrum, by frozen waves, found no imaginary mode at its own wavevectors.", "The remaining notes are on the crystal's structure and ground state.", "The crystal lies 21 meV per atom above another structure of this formula, a measured one (COD 2300448) in space group R-3c."]}, "run_times": {"this_property": ["r²SCAN DFPT Γ-point phonons, permittivity and Born charges with their ground state (10 atoms, 96 k-points, further k-points of its own for the field's response): 26 s on 4 vCPUs (Intel Xeon 6975P-C).", "r²SCAN DFPT Raman tensors and χ⁽²⁾ with their ground state (10 atoms, 36 k-points, 108-point k-mesh for the density and further k-points of its own for the field's response): 11 s on 16 vCPUs (AMD EPYC).", "Together these used 4.7 vCPU-minutes."]}}